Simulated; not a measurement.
{"formula": "Na3Ca2BiO6", "space_group": "Fddd", "property": "surface energy and band edges", "of": {"face": "(0 1 0)", "termination": "O, with Na3Ca2BiO4 at 0.27 Å beneath it as cut"}, "method": {"name": "r²SCAN on a slab, with HSE06 for the band edges that are marked so", "program": "dft", "known_error": "In our tests on ten faces, ionisation energies were on average 0.4 eV off in HSE06 and 0.8 in r²SCAN, and up to 1.1 and 1.7 too low (MgO), and seven faces' affinities 0.3 and 0.4 eV off on average, and up to 0.9 and 1.2; the surface energy is untested."}, "notes": ["The band edges are the crystal's own, and leave out the face's states in the gap.", "The cut breaks 9.0 Na–O (2.45 to 2.66 Å), 6.0 Ca–O (2.37 Å) and 3.0 Bi–O (2.13 Å) bonds per nm², for the two new faces together.", "The slab is bare and stoichiometric. A learned potential (PET-OMat) chose its cut and starting positions, from which r²SCAN relaxed it, with its middle held. A reconstruction may have been missed.", "The remaining notes are on the crystal's structure and ground state.", "The gap in r²SCAN is typically 20 to 30% too narrow, by our tests."], "values": {"surface_energy_J_per_m2": 0.76, "ionisation_energy_eV": 5.18, "electron_affinity_eV": 2.88, "ionisation_energy_hse06_eV": 5.93, "electron_affinity_hse06_eV": 2.59, "gap_at_face_eV": 1.31, "filled_surface_states_above_valence_top_eV": 0.69, "empty_surface_states_below_conduction_bottom_eV": 0.31, "tensile_surface_stress_averaged_over_directions_N_per_m": 1.2, "outer_atoms_move_out_from_slab_middle_A": {"O": -0.15}}, "structure": {"origin_choice": 2, "cell": {"a": 6.695, "b": 9.595, "c": 19.934}, "sites": [["Na", "8a", 0.125, 0.125, 0.125], ["Na", "16g", 0.125, 0.125, 0.2881], ["Ca", "16g", 0.125, 0.125, 0.4555], ["Bi", "8b", 0.125, 0.125, 0.625], ["O", "16f", 0.125, 0.4027, 0.125], ["O", "32h", 0.0992, 0.3711, 0.7981]], "relaxed_in": "r²SCAN", "starting_structure": "a measured one from the Crystallography Open Database", "slab": {"atoms": 120, "thickness_A": 24.0, "surface_cell": {"a": 6.7, "b": 10.51, "gamma": 108.6}}}, "ground_state": {"method": "r²SCAN", "program": "dft", "energy_above_hull_meV_per_atom": 0, "magnetic_order": "none"}, "notes_on_the_results": {"notes": ["The values leave out spin–orbit coupling, which takes the crystal's gap from 2.30 to 2.33 eV, and can move both band edges."]}, "run_times": {"this_property": ["The learned potential PET-OMat, first guess at the structure, which DFT may not use (24 atoms): 8 s on 4 vCPUs (Intel Xeon).", "The learned potential PET-OMat, screening and relaxations of candidate slabs, 4 runs: from 80 s (at most 128 atoms, 1 face) to 5.4 min (at most 128 atoms, 14 faces) on 16 vCPUs, summing to 13 min.", "r²SCAN relaxation in a fixed cell, 3 runs (cell with vacuum): from 29 s (72 atoms, 6 k-points, 5 steps) to 2.7 min (192 atoms, 4 k-points, 4 steps) on 16 vCPUs (AMD EPYC), summing to 4.5 min.", "r²SCAN relaxation in a fixed cell, 2 runs (cell with vacuum, 4 steps): 3 s (48 atoms, 9 k-points) and 5 s (120 atoms, 6 k-points) on one H100 GPU.", "r²SCAN single point, 8 runs: from 8 s (24 atoms, 36 k-points) to 5.2 min (120 atoms, 6 k-points, cell with vacuum) on 4 vCPUs, summing to 13 min.", "r²SCAN single point (192 atoms, 6 k-points, cell with vacuum): 6 s on one H100 GPU.", "r²SCAN single point with band energies, 3 runs (cell with vacuum): from 80 s (120 atoms, 6 k-points, bands at 17 k-points) to 5.5 min (192 atoms, 6 k-points, bands at 12 k-points) on 16 vCPUs, summing to 9.6 min.", "HSE06 single point, 4 runs: from 21 s (24 atoms, 32 k-points) to 5.4 min (120 atoms, 2 k-points, cell with vacuum) on 16 vCPUs (Intel Xeon), summing to 8.5 min.", "r²SCAN single point with band energies (24 atoms, 32 k-points, bands at 1 k-point): 7 s on 4 vCPUs (AMD EPYC 9R45).", "r²SCAN single point, 3 runs (cell with vacuum): from 13 s (48 atoms, 9 k-points) to 30 s (72 atoms, 16 k-points) on 16 vCPUs, summing to 65 s.", "r²SCAN relaxation in a fixed cell (72 atoms, 9 k-points, cell with vacuum, 2 steps): 29 s on 16 vCPUs (Intel Xeon).", "Together these used 11 vCPU-hours and 14 s of an H100.", "These runs were for 3 cuts of its faces together."]}}